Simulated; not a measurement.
{"formula": "LiB6C", "space_group": "Amm2", "property": "spontaneous polarisation and its reversal", "method": {"name": "r²SCAN, by the Berry phase along a path from a relaxed non-polar structure, at 0 K", "program": "The DFT code, with our own scripts for that structure, the path, the branch and the barrier", "known_error": "In our tests on 22 ferroelectric phases, the polarisation at 0 K was typically 28% from the one measured at finite temperature and usually too high, by half or more in all five with barriers under 5 meV per atom. At worst it was 6.6 times the measured one in SrBi₂Ta₂O₉ and 3.5 times in Sn₂P₂S₆, or 1.9 and 2.3 times other published values, which we took up only after seeing those misses. No measurement tests the barrier or the field."}, "notes": ["The polarisation is the change from the reference, a non-polar structure halfway to the reversed crystal, on the one branch that the Berry phase follows over 5 points of a path from there to the crystal, which are interpolated and not relaxed. It is the charge that this route carries, and one that moves other atoms, or turns whole molecules, can give another size or the opposite sign.", "The reference was relaxed with its symmetry held, and is given with its own axes, origin and order of sites.", "The reference is the top of the path. Another route could be easier.", "The ideal field comes from the path's steepest slope of the energy against the polarisation, with the whole crystal turning over at once. Real crystals switch at far lower fields, by moving the walls between domains, if they don't break down first.", "The search went on to far references, which take a large shear, or a shift of over 1.2 Å for some atom or 0.56 Å as a root mean square.", "The remaining notes are on the crystal's structure and ground state.", "The gap in r²SCAN is typically 20 to 30% too narrow, by our tests."], "values": {"spontaneous_polarisation_μC_per_cm2": 8.3, "switching_barrier_upper_bound_meV_per_atom": 13.2, "polar_well_depth_upper_bound_meV_per_atom": 13.2, "ideal_switching_field_upper_bound_MV_per_cm": 53.5, "its_components_along_the_axes_μC_per_cm2": {"c": -8.3}, "quanta_between_branches_μC_per_cm2": {"c": 76.0}, "shifts_along_the_polarisation_Å": {"Li": 0.39, "B1": -0.01, "B2": 0.0, "B3": -0.01, "B4": -0.01, "B5": -0.01, "C": 0.0}, "reference_band_gap_eV": 1.68, "reference_energy_above_the_crystal_meV_per_atom": 13.2, "reference_structure": {"space_group": "Cmmm", "cell": {"a": 5.657, "b": 8.962, "c": 4.693}, "sites": [["Li", "4e", 0.25, 0.25, 0], ["B", "8n", 0, 0.4029, 0.195], ["B", "8o", 0.242, 0, 0.3165], ["B", "8q", 0.1623, 0.3309, 0.5], ["C", "4k", 0, 0, 0.1456]]}}, "structure": {"cell": {"a": 4.693, "b": 8.987, "c": 5.635}, "sites": [["Li", "4d", 0, 0.206, 0], ["B", "4c", 0.3171, 0, 0.0634], ["B", "4c", 0.3166, 0, 0.578], ["B", "4e", 0.5, 0.1694, 0.158], ["B", "4e", 0.5, 0.169, 0.4829], ["B", "8f", 0.1937, 0.0978, 0.3214], ["C", "4c", 0.146, 0, 0.8194]], "relaxed_in": "r²SCAN", "starting_structure": "a calculated one from the Materials Project"}, "ground_state": {"method": "r²SCAN", "program": "dft", "energy_above_hull_meV_per_atom": 0, "magnetic_order": "none"}, "notes_on_the_results": {"notes": ["The shifts of the crystal's sites run from the reference to the crystal, and are measured from the mean of the C atoms. The largest shift in any direction is 0.56 Å, of Li.", "The path has a gap at every point that was calculated.", "A far one, in space group C2/m, lies 773 meV per atom above the crystal. It gives no polarisation, since it has no gap, or one under 0.15 eV, in r²SCAN (whose gaps are usually too narrow)."]}, "run_times": {"this_property": ["r²SCAN relaxation, 2 runs (16 atoms, 72 k-points): 12 s (7 steps) and 19 s (11 steps) on 4 vCPUs (AMD EPYC).", "r²SCAN relaxation, 2 runs (16 atoms): 11 s (324 k-points, 6 steps) and 19 s (675 k-points, 7 steps) on 16 vCPUs (AMD EPYC).", "r²SCAN single point (16 atoms, 360 k-points): 9 s on 4 vCPUs (AMD EPYC).", "r²SCAN single point (16 atoms, 675 k-points): 9 s on 16 vCPUs (AMD EPYC).", "r²SCAN single point with band energies (16 atoms, 72 k-points, bands at 114 k-points): 6 s on 16 vCPUs (AMD EPYC).", "r²SCAN single point with band energies (16 atoms, 72 k-points, bands at 8 k-points): 5 s on 4 vCPUs (AMD EPYC).", "r²SCAN single point with Berry-phase polarisation, 5 runs (16 atoms, 7×7×7 k-mesh): 19 to 27 s each on 4 vCPUs (AMD EPYC), summing to 2.1 min.", "Together these used 23 vCPU-minutes."]}}